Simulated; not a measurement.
{"formula": "Co2FeSi", "space_group": "Fm-3m", "property": "vacancy", "of": {"defect": "Si vacancy", "ends_as": "Co on Si's site beside a vacancy of Co", "charge": 0}, "method": {"name": "r²SCAN supercell, relaxed in a fixed cell", "program": "dft", "known_error": "In 25 pure metals the vacancy's energy was 0.3 eV from the measured one on average and up to 1.1 eV off; no alloy or metallic compound was checked, and of magnetic compounds only two oxides, whose O vacancies were 0.3 and 0.9 eV too high."}, "notes": ["It is in a ferromagnetic supercell of 64 atoms that repeats every 9.7 Å.", "In the compound the chemical potential of Si is at most its element's, and wherever it is lower, the vacancy costs less by as much.", "The remaining notes are on the crystal's structure and ground state.", "r²SCAN can give a metal moments that are too large, or that the real one lacks, and can choose the wrong order."], "structure": {"cell": {"a": 5.6}, "sites": [["Co", "8c", 0.25, 0.25, 0.25], ["Fe", "4a", 0, 0, 0], ["Si", "4b", 0.5, 0.5, 0.5]], "relaxed_in": "r²SCAN", "starting_structure": "a calculated one from the Materials Project"}, "values": {"formation_energy_with_its_atom_put_in_its_element_eV": 2.53, "the_same_with_no_atom_moved_eV": 2.86, "element_as": "Si (space group Fd-3m)", "change_of_net_moment_muB": -1.6}, "ground_state": {"method": "r²SCAN", "program": "dft", "energy_above_hull_meV_per_atom": 0, "magnetic_order": "ferromagnetic"}, "notes_on_the_results": {"notes": ["Relaxing moves the nearest atoms: 8 Co by between 2.29 Å inwards and 0.06 Å outwards; 6 Fe by 0.07 Å inwards on average. One Co atom moves into the empty site and leaves its own, so the defect is an antisite beside a vacancy of Co. The distances that shorten by 0.4 Å or more, to under 3.6 Å, are 3 Co–Co from 3.96 to 2.47 Å, 1 Co–Co from 4.85 to 2.61 Å and 3 Co–Fe from 4.64 to 2.85 Å.", "A learned potential (PET-OMat) gave DFT its first guess. It also pushed the atoms around this vacancy to look for other minima, and the lowest that it reached in that way led DFT to the form that counts. Such a search can miss a still lower one. Also relaxed: the same site from its first guess, 0.21 eV higher (its largest move is Fe's 0.04 Å)."]}, "run_times": {"this_property": ["The learned potential PET-OMat, relaxations of a supercell with a vacancy (63 atoms, 1 defect position): 27 s on 16 vCPUs (Intel Xeon).", "r²SCAN relaxation in a fixed cell, 3 runs (3×3×3 k-mesh, spin-polarised): from 2.8 min (63 atoms, 4 steps) to 16 min (63 atoms, 6 steps) on 16 vCPUs, summing to 28 min.", "r²SCAN single point, 2 runs (4 atoms, spin-polarised): 4 s (432 k-points) and 10 s (3,456 k-points) on 4 vCPUs (AMD EPYC).", "r²SCAN single point, 2 runs (63 atoms, spin-polarised): 4.5 min (3×3×3 k-mesh) and 15 min (6×6×6 k-mesh) on 16 vCPUs.", "Together these used 13 vCPU-hours.", "Its runs, timed or not, include those on the perfect crystal, but not any shared ones behind its element's energy."]}}